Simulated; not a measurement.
{"title": "Selective deposition: a molecule's loss from a full layer of SiMe₃Cl [chlorotrimethylsilane] on amorphous Al₂O₃ with 7.2 OH per nm², by H₂ [hydrogen]", "notation": "A star marks what is bound to the surface. Where an atom or a bond is called the face's, it may be the layer's.", "scope": "Only a few sorts of loss were searched, and “the by-product” is whatever leaves the layer. No other isomer of what leaves was searched.", "series": [{"series": "Selective deposition: a molecule's loss from a layer of SiMe₃Cl [chlorotrimethylsilane] on each surface, by H₂ [hydrogen]", "what_changes": "the surface"}, {"series": "Selective deposition: a molecule's loss from a layer of each inhibitor on amorphous Al₂O₃ with 7.2 OH per nm², by H₂ [hydrogen]", "what_changes": "the inhibitor"}, {"series": "Selective deposition: a molecule's loss from a layer of SiMe₃Cl [chlorotrimethylsilane] on amorphous Al₂O₃ with 7.2 OH per nm², by each co-reactant", "what_changes": "the co-reactant"}], "method": {"slab": "The slab was cut from a glass that the learned potential PET-MAD-S 1.6 quenched from the melt, and that r²SCAN+rVV10 relaxed to zero stress. Its lower part is held, and carries three split water molecules. That potential placed the water, and annealed the slab, and r²SCAN+rVV10 then chose among several forms. It carries a layer of SiC₃H₉ from SiMe₃Cl, held by Si–O bonds, in place of some of the face's H (SiMe₃Cl + H* → SiC₃H₉* + HCl), with 3 in the cell, or 2.7 per nm². Learned potentials proposed that packing, and it's full by our own criterion. For each sort of loss up to three molecules were tried, from the half that the potential finds better held (or the nearest pairs, for a disulfide), and the easiest is given. A weaker one may go sooner, and the last ones later. For this record DFT relaxed all but the 52 held atoms of the slab's 147 (Al₃₆Si₃C₉H₃₈O₆₁), in a periodic cell of 10.36 by 10.70 Å at 90° (1.11 nm²) that is 30 Å high.", "dft": "Plane-wave PAW DFT, with a cutoff of 540 eV (around which the plane waves fade out), the Γ point alone, Gaussian smearing of 0.01 eV and a dipole correction. Each gas is one molecule in a box, at the same cutoff. Structures were converged on r²SCAN+rVV10's own forces, to 0.03 eV/Å unless a doubt says otherwise, by our optimiser, in which a learned potential only chooses the next point. Each energy is then a single point with a search for lower electronic states, magnetic ones included. The values in HSE06-D3(BJ), optB88-vdW, rev-vdW-DF2 and ωB97M-V are such single points on r²SCAN+rVV10's structures, and not those methods' own minima or saddles.", "search_for_poses": "The bound state is the lowest unreacted one that the searches for reactions met, so only places near the reacting sites were tried.", "search_for_reactions": "The sorts of reaction were chosen by rule, from the molecule's groups and the face's sites. Each was searched with the potential PET-MAD (PET-MAD-S 1.6, learned from r²SCAN without spin), with D3(BJ) added, from many docked starts at a few sites of each kind, by climbing from half-made bonds and by driving them. DFT followed the likeliest paths of the likeliest sorts, going by their tops and by how firmly their products are held. A product is its own path's, and a lower one may lie at another site. A saddle has a negative curvature in DFT, and was followed down on both sides. No barrier was searched for between the gas, the bound state and a path's own start. A lower path, or another reaction altogether, may exist.", "warnings": "The optimiser's points go through the program's interface for dynamics, which can warn of a trajectory's energy whenever the search jumps to an unrelated structure. A real change of electronic state at a given structure shows against its single point, and is then listed as a doubt.", "states": "All of these are r²SCAN+rVV10's, unless a key names another method. An atom's number is its place in the cell, and a bonded neighbour is any atom within about 1.3 times the sum of the covalent radii, which at a saddle can be a mere contact. Energies count from the surface before the step, with any arriving gas far away. An imaginary wavenumber is from DFT's curvature along a direction that the optimiser's model gave, so its size is a lower limit. A slab's gap and edges are those of the whole thin slab at its k-points, surface states and underside included, so they aren't the material's own. Where a molecule has no bound empty level, its LUMO is a state of its box. The dipole is the whole cell's, and is positive where its positive end is on top. Lists of vibrations hold the other atoms still, and so can give a smaller imaginary one. Positions are those of the molecule and the atoms that hold it, with the vacuum along +z."}, "known_errors": ["This method's transition states missed our check against measurements: r²SCAN+rVV10 put 18 of 19, mostly of small molecules on silicon and metals, lower against the gas than experiments do, and was off by 0.38 eV on average (76% of their mean size, or 3.7 decades in a rate at 250 °C), and rev-vdW-DF2 by 0.30 eV (59%). A second check judged r²SCAN+rVV10's mean errors by pass marks that we fixed beforehand. Its measurements are mostly of small molecules, and its desorptions mostly of weakly bound ones, near 200 K. The 55 free-energy barriers to desorption from metals were 22% off, mostly too high, which passes, but is no better than guessing one value for all (rev-vdW-DF2 was 30% off, mostly too low, and misses). Without Au and Ag r²SCAN+rVV10's error is 32%, which would miss. The 31 on bare oxides and graphite were 18% off, which passes (rev-vdW-DF2 was 29% off, and misses). The 20 prefactors of desorption were 1.5 decades off, mostly too high, which only just passes, but is no better than guessing one value for all. The 16 free-energy barriers to a first reaction on metals were 26% off, mostly too low, which misses (rev-vdW-DF2 was 26% off, mostly too low, and misses). The 14 free-energy barriers to a layer's decomposition on metals were 51% off, mostly too high, which misses, and is no better than guessing one value for all (rev-vdW-DF2 was 50% off, and misses). The worst was four times too high, in a perfect layer that left its fragments no free site, and 3 more layers gave no value. The 10 chances that a precursor reacts at a collision were 4.2 decades off, too high in 8, which misses, and is no better than guessing one value for all (rev-vdW-DF2 was 4.0 decades off, too high in 8, and misses). About half of those references are our estimates from the dose that saturates a face, whereas the calculation is for its best site. The 12 chances that H₂ or CH₄ reacts at a collision with a metal were 1.6 decades off, too high in 12, which passes (rev-vdW-DF2 was 1.0 decades off, too high in 10, and passes). The 43 full layers' densities were 27% off, which misses. On metals the outcome was right for 42 of 43 molecules that react on heating, and 18 of 27 that leave whole, which misses. Another 5 of its slowest cases hadn't ended. No rate was checked for a precursor of Mo, Ru or Hf, on a native oxide, or for any precursor on a layer.", "Outside the rates, energies are electronic ones, extrapolated to no smearing, with no zero-point, thermal or entropy terms and no spin–orbit coupling. They hold for this slab and coverage, and the slab's size wasn't varied for this case.", "The layer is one small, perfect patch, and its neighbours' rearranging adds noise to every energy. A molecule beside a gap, a step or an earlier loss may go much sooner. One that has made further bonds to the face or to its neighbours, which this layer leaves out, may go much later.", "These are calculated steps on ideal slabs, and no forecast of whether or where a film grows, even where the methods agree. A rule that we built on such steps called 22 of 50 published cases of selective deposition rightly (44%), where always saying “no selectivity” gets 25.", "The Al₂O₃ slab isn't in its lowest form. The values here count from the slab as it was prepared, unless they say otherwise."], "doubts": ["This is one patch of 1.1 nm² of one glass, whose sites differ from each other and from other patches'."], "binding": {"value": {"quantity": "adsorption energy, which is negative where it binds. With its sign turned it's the barrier to desorption, if none lies in the way of adsorption", "eV": {"r²SCAN+rVV10": -0.07, "HSE06-D3(BJ)": -0.08, "optB88-vdW": -0.1, "rev-vdW-DF2": -0.09, "ωB97M-V": -0.07}, "agreement": "The slab's 5 methods with dispersion agree on the sign, and span 0.03 eV, about a value near zero."}, "held_by": "no bond or hydrogen bond, going by distances", "shortest_distances_Å": {"its H to the face's Al": 2.8}, "states": {"the surface alone": {"bonded_neighbours_Å": {"Al63": "O66 1.78, O48 1.82, O79 1.82, O77 1.86, O52 1.97"}, "bader_charges_e": {"Al63": 2.6}, "gap_eV": {"r²SCAN+rVV10": 4.31, "HSE06-D3(BJ)": 5.21}, "band_edges_from_the_vacuum_eV": {"r²SCAN+rVV10": {"highest_filled": -6.35, "lowest_empty": -2.04}, "HSE06-D3(BJ)": {"highest_filled": -7.03, "lowest_empty": -1.82}}, "dipole_e_Å": -0.2}, "the free molecule": {"bonded_neighbours_Å": {"H148": "H149 0.74", "H149": "H148 0.74"}, "bader_charges_e": {"H148": 0.0, "H149": 0.0}, "homo_lumo_gap_eV": {"r²SCAN+rVV10": 10.91, "HSE06-D3(BJ)": 11.49}}, "the bound molecule": {"bonded_neighbours_Å": {"Al63": "O66 1.78, O48 1.82, O79 1.82, O77 1.86, O52 1.97", "H148": "H149 0.75", "H149": "H148 0.75"}, "bader_charges_e": {"Al63": 2.6, "H148": 0.02, "H149": -0.03, "sum over the atoms from the gas": -0.01}, "gap_eV": {"r²SCAN+rVV10": 4.43, "HSE06-D3(BJ)": 5.31}, "dipole_e_Å": -0.21}}, "vibrations": {"method": "r²SCAN+rVV10, harmonic, with imaginary wavenumbers written as negative", "moving_atoms": "H2", "zero_point_energy_less_the_reactants_eV": 0.09, "wavenumbers_per_cm": [4326, 488, 329, 298, 251, 191]}, "positions_Å": "O48 9.67 12.03 12.21; O52 12.59 12.13 13.30; Al63 10.69 11.91 13.72; O66 11.24 10.23 13.54; O77 9.29 11.63 14.92; O79 10.60 13.61 14.36; H148 11.78 11.76 16.33; H149 12.25 11.31 15.96"}, "reactions": [{"sort": "the group's replacement by the co-reactant", "equation": "C₃H₉OSi* + H₂ → C₃H₁₀OSi + H*", "reacting_bonds": {"where_the_path's_search_began": "at an Al atom bonded to five O, for the second molecule that was tried", "bonds_to_form": ["H149–O107", "H148–Al73"], "bonds_to_break": ["H148–H149"], "bonds_free_to_break_or_stay": ["O107–Al73"]}, "outcome": "One saddle was found on the path.", "doubts": ["Some of these results are doubtful; see the notes after them."], "values": [{"quantity": "barrier, from the bound molecule to the highest saddle", "eV": {"r²SCAN+rVV10": 1.69, "HSE06-D3(BJ)": 1.65, "optB88-vdW": 1.84, "rev-vdW-DF2": 1.75, "ωB97M-V": 1.8}, "agreement": "The slab's 5 methods with dispersion span 0.19 eV, or 11% of r²SCAN+rVV10's value."}, {"quantity": "energy of the highest saddle, from the reactants apart", "eV": {"r²SCAN+rVV10": 1.62, "HSE06-D3(BJ)": 1.57, "optB88-vdW": 1.74, "rev-vdW-DF2": 1.66, "ωB97M-V": 1.73}, "agreement": "The slab's 5 methods with dispersion agree on the sign, and span 0.17 eV, or 10% of r²SCAN+rVV10's value."}, {"quantity": "reaction energy with all the products on the surface, from the reactants apart", "eV": {"r²SCAN+rVV10": 0.99, "HSE06-D3(BJ)": 0.88, "optB88-vdW": 1.09, "rev-vdW-DF2": 1.03, "ωB97M-V": 0.94}, "agreement": "The slab's 5 methods with dispersion agree on the sign, and span 0.21 eV, or 21% of r²SCAN+rVV10's value."}, {"quantity": "reaction energy with the by-product in the gas, from the reactants apart", "eV": {"r²SCAN+rVV10": 2.26, "HSE06-D3(BJ)": 2.23, "optB88-vdW": 2.43, "rev-vdW-DF2": 2.12, "ωB97M-V": 2.32}, "agreement": "The slab's 5 methods with dispersion agree on the sign, and span 0.31 eV, or 14% of r²SCAN+rVV10's value."}, {"quantity": "desorption energy of the by-product, which includes the surface's relaxation afterwards, with no barrier searched for", "eV": {"r²SCAN+rVV10": 1.27, "HSE06-D3(BJ)": 1.35, "optB88-vdW": 1.35, "rev-vdW-DF2": 1.09, "ωB97M-V": 1.38}, "agreement": "The slab's 5 methods with dispersion agree on the sign, and span 0.29 eV, or 23% of r²SCAN+rVV10's value."}], "states": [{"state": "the path's start", "is": "a minimum", "energy_eV": -0.02, "lengths_Å": {"H149–O107": 2.64, "H148–Al73": 4.3, "H148–H149": 0.74, "O107–Al73": 1.78}}, {"state": "the saddle", "is": "a saddle", "energy_eV": 1.62, "lengths_Å": {"H149–O107": 1.16, "H148–Al73": 1.78, "H148–H149": 1.11, "O107–Al73": 1.93}, "angles_deg": {"H148–H149–O107": 145, "Al73–O107–H149": 68, "H149–H148–Al73": 76, "O107–Al73–H148": 71}, "imaginary_wavenumber_per_cm": 971, "bonded_neighbours_Å": {"Al73": "H148 1.78, H149 1.85, O57 1.83, O76 1.91, O82 1.92, O107 1.93, O85 2.03", "O107": "H149 1.16, Si122 1.67, Al73 1.93", "H148": "Al73 1.78", "H149": "O107 1.16, Al73 1.85"}, "bader_charges_e": {"Al73": 2.59, "O107": -1.53, "H148": -0.61, "H149": 0.47}, "gap_eV": {"r²SCAN+rVV10": 4.57, "HSE06-D3(BJ)": 5.39}, "dipole_e_Å": 0.18}, {"state": "the path's end", "is": "a minimum", "energy_eV": 0.99, "lengths_Å": {"H149–O107": 0.97, "H148–Al73": 1.7, "H148–H149": 2.43, "O107–Al73": 2.01}, "bonded_neighbours_Å": {"Al73": "H148 1.70, O57 1.85, O76 1.90, O82 1.98, O85 1.98, O107 2.01", "O107": "H149 0.97, Si122 1.72, Al73 2.01", "H148": "Al73 1.70, Al65 1.85", "H149": "O107 0.97"}, "bader_charges_e": {"Al73": 2.58, "O107": -1.48, "H148": -0.79, "H149": 0.61}, "gap_eV": {"r²SCAN+rVV10": 4.45, "HSE06-D3(BJ)": 5.36}, "dipole_e_Å": 0.21, "other_bonds_since_the_reactants": "Al65–H148 and O69–H106 formed, and O79–H106 parted"}, {"state": "the surface after the step", "is": "a minimum", "lengths_Å": {"H148–Al73": 1.69}, "bonded_neighbours_Å": {"Al73": "H148 1.69, O57 1.80, O76 1.85, O85 1.89, O82 1.95", "H148": "Al73 1.69, Al65 1.86"}, "bader_charges_e": {"Al73": 2.56, "H148": -0.79}, "gap_eV": {"r²SCAN+rVV10": 4.42, "HSE06-D3(BJ)": 5.35}, "band_edges_from_the_vacuum_eV": {"r²SCAN+rVV10": {"highest_filled": -6.33, "lowest_empty": -1.91}, "HSE06-D3(BJ)": {"highest_filled": -7.06, "lowest_empty": -1.71}}, "dipole_e_Å": -0.14, "other_bonds_since_the_reactants": "Al65–H148 and O69–H106 formed, and O79–H106 parted"}, {"state": "the leaving gas", "is": "a molecule of SiC₃H₁₀O", "lengths_Å": {"H149–O107": 0.96}, "bonded_neighbours_Å": {"O107": "H149 0.96, Si122 1.66", "H149": "O107 0.96"}, "bader_charges_e": {"O107": -1.43, "H149": 0.58}, "homo_lumo_gap_eV": {"r²SCAN+rVV10": 6.59, "HSE06-D3(BJ)": 6.97}}], "vibrations_at_its_top": {"method": "r²SCAN+rVV10, harmonic, with imaginary wavenumbers written as negative", "moving_atoms": "C3H11AlOSi", "zero_point_energy_less_the_reactants_eV": 0.15, "wavenumbers_per_cm": [3111, 3103, 3101, 3095, 3087, 3074, 3017, 3009, 2999, 1910, 1661, 1463, 1455, 1451, 1444, 1440, 1435, 1343, 1274, 1267, 1266, 1116, 946, 893, 859, 851, 793, 763, 755, 693, 685, 666, 632, 546, 417, 391, 336, 316, 279, 262, 224, 212, 199, 180, 160, 133, 115, 69, 63, 46, -931]}, "positions_Å": {"the saddle": "O57 2.75 8.51 12.99; Al73 2.98 8.30 14.79; O76 3.45 6.45 14.90; O82 1.13 8.05 15.21; O85 3.48 10.27 14.69; O107 3.49 8.57 16.63; Si122 3.37 7.80 18.11; C123 1.59 7.32 18.35; H124 0.94 8.21 18.31; H125 1.23 6.60 17.61; H126 1.44 6.88 19.34; C127 4.54 6.36 18.13; H128 4.55 5.87 19.10; H129 4.26 5.60 17.38; H130 5.56 6.69 17.92; C131 3.86 9.02 19.44; H132 3.83 8.54 20.42; H133 4.88 9.39 19.28; H134 3.19 9.88 19.46; H148 4.76 8.35 14.89; H149 4.42 8.48 15.94", "the surface after the step": "O57 2.74 8.55 12.85; Al65 5.19 6.32 14.34; Al73 3.16 8.21 14.56; O76 3.49 6.44 15.00; O82 1.32 8.10 15.18; O85 3.67 9.96 15.06; H148 4.80 8.13 14.15"}, "notes_on_the_results": {"doubts": ["By the path's end, O79–H106 parted too. The energies include that.", "By the surface after the step, O69–H106 formed too. The energies include that."]}}, {"sort": "the group's removal with the co-reactant", "equation": "C₃H₉Si* + H₂ → C₃H₁₀Si + H*", "reacting_bonds": {"where_the_path's_search_began": "with its hydrogen going to an O atom bonded to one Al and one Si, for the first molecule that was tried", "bonds_to_form": ["Si109–H148", "H149–O105"], "bonds_to_break": ["H148–H149", "Si109–O105"]}, "outcome": "One saddle was found on the path.", "values": [{"quantity": "barrier, from the bound molecule to the highest saddle", "eV": {"r²SCAN+rVV10": 2.29, "HSE06-D3(BJ)": 2.25, "optB88-vdW": 2.37, "rev-vdW-DF2": 2.28, "ωB97M-V": 2.39}, "agreement": "The slab's 5 methods with dispersion span 0.14 eV, or 6% of r²SCAN+rVV10's value."}, {"quantity": "energy of the highest saddle, from the reactants apart", "eV": {"r²SCAN+rVV10": 2.22, "HSE06-D3(BJ)": 2.17, "optB88-vdW": 2.26, "rev-vdW-DF2": 2.19, "ωB97M-V": 2.32}, "agreement": "The slab's 5 methods with dispersion agree on the sign, and span 0.15 eV, or 7% of r²SCAN+rVV10's value."}, {"quantity": "reaction energy with all the products on the surface, from the reactants apart", "eV": {"r²SCAN+rVV10": 1.05, "HSE06-D3(BJ)": 0.98, "optB88-vdW": 1.04, "rev-vdW-DF2": 1.0, "ωB97M-V": 1.05}, "agreement": "The slab's 5 methods with dispersion agree on the sign, and span 0.07 eV, or 7% of r²SCAN+rVV10's value."}, {"quantity": "reaction energy with the by-product in the gas, from the reactants apart", "eV": {"r²SCAN+rVV10": 1.43, "HSE06-D3(BJ)": 1.4, "optB88-vdW": 1.53, "rev-vdW-DF2": 1.26, "ωB97M-V": 1.5}, "agreement": "The slab's 5 methods with dispersion agree on the sign, and span 0.27 eV, or 19% of r²SCAN+rVV10's value."}, {"quantity": "desorption energy of the by-product, which includes the surface's relaxation afterwards, with no barrier searched for", "eV": {"r²SCAN+rVV10": 0.37, "HSE06-D3(BJ)": 0.42, "optB88-vdW": 0.49, "rev-vdW-DF2": 0.27, "ωB97M-V": 0.44}, "agreement": "The slab's 5 methods with dispersion agree on the sign, and span 0.22 eV, or 59% of r²SCAN+rVV10's value."}], "states": [{"state": "the saddle", "is": "a saddle", "energy_eV": 2.22, "lengths_Å": {"Si109–H148": 1.77, "H149–O105": 1.07, "H148–H149": 1.24, "Si109–O105": 1.81}, "angles_deg": {"H149–H148–Si109": 78, "O105–Si109–H148": 72, "H148–H149–O105": 131, "Si109–O105–H149": 80}, "imaginary_wavenumber_per_cm": 731, "bonded_neighbours_Å": {"O105": "H149 1.07, Al75 1.77, Si109 1.81", "Si109": "H148 1.77, O105 1.81, C118 1.88, C110 1.89, C114 1.92", "H148": "Si109 1.77", "H149": "O105 1.07"}, "bader_charges_e": {"O105": -1.56, "Si109": 2.98, "H148": -0.63, "H149": 0.54}, "gap_eV": {"r²SCAN+rVV10": 3.04, "HSE06-D3(BJ)": 3.74}, "dipole_e_Å": -0.46}, {"state": "the path's end", "is": "a minimum", "energy_eV": 1.05, "lengths_Å": {"Si109–H148": 1.49, "H149–O105": 0.96, "H148–H149": 2.96, "Si109–O105": 3.19}, "bonded_neighbours_Å": {"O105": "H149 0.96, Al75 1.72", "Si109": "H148 1.49, C118 1.88, C114 1.88, C110 1.88", "H148": "Si109 1.49", "H149": "O105 0.96"}, "bader_charges_e": {"O105": -1.43, "Si109": 2.9, "H148": -0.71, "H149": 0.57}, "gap_eV": {"r²SCAN+rVV10": 4.36, "HSE06-D3(BJ)": 5.26}, "dipole_e_Å": -0.33}, {"state": "the surface after the step", "is": "a minimum", "lengths_Å": {"H149–O105": 0.96}, "bonded_neighbours_Å": {"O105": "H149 0.96, Al75 1.72", "H149": "O105 0.96"}, "bader_charges_e": {"O105": -1.44, "H149": 0.58}, "gap_eV": {"r²SCAN+rVV10": 4.4, "HSE06-D3(BJ)": 5.32}, "band_edges_from_the_vacuum_eV": {"r²SCAN+rVV10": {"highest_filled": -6.5, "lowest_empty": -2.09}, "HSE06-D3(BJ)": {"highest_filled": -7.19, "lowest_empty": -1.87}}, "dipole_e_Å": -0.23}]}], "rates": {"about": "Rates are by transition-state theory, from each named method's energies on r²SCAN+rVV10's structures, with a value for each temperature. The spread is the range of the methods' logarithms. rev-vdW-DF2 and optB88-vdW are close kin, so their agreement shows little. Gases are ideal, with their translation, rigid rotation, symmetry number and spin. Calculated vibrations are r²SCAN+rVV10's harmonic ones, of the whole molecule and of the surface's light atoms that it engages. A small imaginary one counts as real, and any under 50 cm⁻¹ is raised to that. Estimated vibrations come from a rule of ours, which turns a gas's rigid motions into soft vibrations and is fitted to calculated ones, so their prefactors are only typical ones. On 919 calculated states, most of them outside that fit, it misses the free energy's thermal part by 12% on average (about 13-fold in a rate at 280 °C), and by far more with bulky ligands, so it's shifted to match a like calculated state where there is one. Every site is taken to cover 0.2 nm², to match the calculated one, to ignore its neighbours and to trap each molecule that strikes it while it's empty. Desorption follows from that by detailed balance. “At once” marks a constant over kT/h, about 10¹³ s⁻¹, where this theory fails and no spread is given. A reaction's rate is how fast an unreacted site is converted for good, if that were its only reaction. A layer's group that leaves as a molecule counts as lost only once it's in the gas. The rate includes the wait for a molecule, so it can't exceed the collisions, and methods that all reach that limit may still differ on the barrier. Tunnelling, other conformers and a weakly bound molecule's free gliding are left out, so the spread isn't the whole error. These are single steps on an ideal face, and not rates of growth.", "celsius": [150, 250, 350, 450], "gas_pressure_Pa": 10, "log10_collisions_with_a_site_per_second": [5.3, 5.2, 5.2, 5.1], "the_whole_molecule": {"vibrations": "calculated", "entropy_of_adsorption_J_per_mol_K_at_250_C_and_1_bar": -95, "desorption": {"log10_rate_constant_per_second": {"r²SCAN+rVV10": ["at once", "at once", "at once", "at once"], "rev-vdW-DF2": ["at once", "at once", "at once", "at once"], "optB88-vdW": ["at once", "at once", "at once", "at once"], "HSE06-D3(BJ)": ["at once", "at once", "at once", "at once"], "ωB97M-V": ["at once", "at once", "at once", "at once"]}}, "log10_share_of_sites_taken_if_it_did_not_react": {"r²SCAN+rVV10": [-9.1, -9.1, -9.0, -9.0], "rev-vdW-DF2": [-8.8, -8.9, -8.9, -8.9], "optB88-vdW": [-8.6, -8.7, -8.8, -8.8], "HSE06-D3(BJ)": [-8.9, -8.9, -8.9, -8.9], "ωB97M-V": [-9.0, -9.0, -9.0, -9.0], "spread": [0.5, 0.4, 0.2, 0.2]}}, "reactions": [{"equation": "C₃H₉OSi* + H₂ → C₃H₁₀OSi + H*", "vibrations": "calculated", "over_its_transition_state_from_the_bound_molecule": {"log10_prefactor_per_second_at_250_C": 11.4, "arrhenius_activation_energy_eV_at_250_C": {"r²SCAN+rVV10": 1.68, "rev-vdW-DF2": 1.74, "optB88-vdW": 1.83, "HSE06-D3(BJ)": 1.64, "ωB97M-V": 1.79}, "log10_rate_constant_per_second": {"r²SCAN+rVV10": [-8.6, -4.8, -2.2, -0.3], "rev-vdW-DF2": [-9.3, -5.4, -2.7, -0.7], "optB88-vdW": [-10.4, -6.2, -3.4, -1.4], "HSE06-D3(BJ)": [-8.1, -4.3, -1.8, 0.0], "ωB97M-V": [-9.9, -5.8, -3.1, -1.1], "spread": [2.3, 1.9, 1.6, 1.4]}}, "log10_reverse_rate_constant_per_second": {"r²SCAN+rVV10": [6.7, 7.9, 8.7, 9.3], "rev-vdW-DF2": [6.7, 7.9, 8.7, 9.3], "optB88-vdW": [6.4, 7.7, 8.5, 9.1], "HSE06-D3(BJ)": [6.0, 7.3, 8.2, 8.9], "ωB97M-V": [4.9, 6.4, 7.5, 8.2], "spread": [1.8, 1.5, 1.2, 1.1]}, "desorption_of_its_by_product": {"log10_prefactor_per_second_at_250_C": 18.4, "arrhenius_activation_energy_eV_at_250_C": {"r²SCAN+rVV10": 1.14, "rev-vdW-DF2": 0.96, "optB88-vdW": 1.22, "HSE06-D3(BJ)": 1.22, "ωB97M-V": 1.25}, "log10_rate_constant_per_second": {"r²SCAN+rVV10": [4.8, 7.4, 9.2, 10.4], "rev-vdW-DF2": [6.9, 9.1, 10.6, 11.7], "optB88-vdW": [3.9, 6.7, 8.5, 9.9], "HSE06-D3(BJ)": [3.9, 6.7, 8.5, 9.9], "ωB97M-V": [3.5, 6.4, 8.3, 9.7], "spread": [3.4, 2.7, 2.3, 2.0]}}, "log10_chance_that_a_colliding_molecule_reacts_before_it_leaves": {"r²SCAN+rVV10": [-24.8, -19.6, -16.5, -14.5], "rev-vdW-DF2": [-23.6, -19.4, -16.7, -14.7], "optB88-vdW": [-26.9, -21.2, -17.6, -15.3], "HSE06-D3(BJ)": [-24.4, -19.2, -16.1, -14.1], "ωB97M-V": [-25.5, -20.3, -17.3, -15.2], "spread": [3.3, 2.0, 1.5, 1.2]}, "log10_rate_per_site_per_second_if_it_were_the_only_reaction": {"r²SCAN+rVV10": [-19.6, -14.4, -11.3, -9.3], "rev-vdW-DF2": [-18.4, -14.2, -11.5, -9.6], "optB88-vdW": [-21.6, -16.0, -12.4, -10.2], "HSE06-D3(BJ)": [-19.1, -14.0, -10.9, -9.0], "ωB97M-V": [-20.3, -15.1, -12.1, -10.1], "spread": [3.2, 2.0, 1.5, 1.2]}}, {"equation": "C₃H₉Si* + H₂ → C₃H₁₀Si + H*", "vibrations": "calculated and estimated", "over_its_transition_state_from_the_bound_molecule": {"log10_prefactor_per_second_at_250_C": 11.4, "log10_rate_constant_per_second": {"r²SCAN+rVV10": [-16.4, -11.1, -7.5, -4.9], "rev-vdW-DF2": [-16.3, -11.0, -7.4, -4.8], "optB88-vdW": [-17.3, -11.8, -8.1, -5.4], "HSE06-D3(BJ)": [-15.9, -10.7, -7.1, -4.6], "ωB97M-V": [-17.6, -12.0, -8.3, -5.6], "spread": [1.7, 1.3, 1.2, 1.0]}}, "log10_rate_per_site_per_second_if_it_were_the_only_reaction": {"r²SCAN+rVV10": [-25.4, -20.1, -16.5, -13.9], "rev-vdW-DF2": [-25.1, -19.8, -16.2, -13.7], "optB88-vdW": [-25.9, -20.5, -16.8, -14.2], "HSE06-D3(BJ)": [-24.9, -19.6, -16.1, -13.5], "ωB97M-V": [-26.6, -21.0, -17.3, -14.5], "spread": [1.7, 1.4, 1.2, 1.0]}}]}, "run_times": ["r²SCAN+rVV10 relaxation, with the learned potential PET-MAD choosing the steps, 9 runs (134 to 149 atoms): 53 to 113 s each on 16 vCPUs (AMD EPYC).", "r²SCAN+rVV10 single point, with a search for lower electronic states, 15 runs (134 to 149 atoms): 58 to 104 s each on 16 vCPUs (AMD EPYC, Intel Xeon).", "r²SCAN+rVV10 relaxation of a molecule in the DFT code, with the learned potential PET-MAD choosing the steps, 3 runs (2 to 15 atoms): 13 to 43 s each on 8 vCPUs (AMD EPYC).", "r²SCAN+rVV10 single point of a molecule in the DFT code, with a search for lower electronic states, 3 runs (2 to 15 atoms): 18 to 55 s each on 8 vCPUs (AMD EPYC).", "search for the step's paths with the learned potential PET-MAD and D3(BJ), 2 runs (149 atoms): 4,189 to 5,162 s each on 32 vCPUs (AMD EPYC).", "r²SCAN+rVV10 search for saddles and their ends in the DFT code, with the learned potential PET-MAD choosing the steps, 2 runs (149 atoms): 744 to 778 s each on 16 vCPUs (AMD EPYC).", "anneals by molecular dynamics, and relaxations with a learned potential, and not DFT, 2 runs (134 to 135 atoms): 33 to 45 s each on one shared H100.", "rev-vdW-DF2 single point of a molecule in the DFT code, with a search for lower electronic states, 3 runs (2 to 15 atoms): 10 to 95 s each on 8 vCPUs (AMD EPYC, Intel Xeon).", "optB88-vdW single point of a molecule in the DFT code, with a search for lower electronic states, 3 runs (2 to 15 atoms): 10 to 38 s each on 8 vCPUs (AMD EPYC).", "HSE06-D3(BJ) single point of a molecule in the DFT code, with a search for lower electronic states, 3 runs (2 to 15 atoms): 9 to 105 s each on 8 vCPUs (AMD EPYC, Intel Xeon).", "ωB97M-V single point of a molecule in the DFT code, with a search for lower electronic states, 3 runs (2 to 15 atoms): 25 to 254 s each on 8 vCPUs (AMD EPYC, Intel Xeon).", "rev-vdW-DF2 single point, with a search for lower electronic states (147 atoms): 44 s on 16 vCPUs (AMD EPYC).", "optB88-vdW single point, with a search for lower electronic states (147 atoms): 47 s on 16 vCPUs (AMD EPYC).", "HSE06-D3(BJ) single point, with a search for lower electronic states (147 atoms): 13 s on one H200.", "ωB97M-V single point, with a search for lower electronic states (147 atoms): 22 s on one H200.", "rev-vdW-DF2 single points on 4 structures in the DFT code, with a search for lower electronic states, 2 runs (149 atoms): 274 to 629 s each on 16 vCPUs (AMD EPYC).", "optB88-vdW single points on 4 structures in the DFT code, with a search for lower electronic states, 2 runs (149 atoms): 193 to 228 s each on 16 vCPUs (AMD EPYC).", "HSE06-D3(BJ) single points on 4 structures in the DFT code, with a search for lower electronic states, 2 runs (149 atoms): 50 to 60 s each on one H200.", "ωB97M-V single points on 4 structures in the DFT code, with a search for lower electronic states, 2 runs (149 atoms): 79 to 112 s each on one H200.", "r²SCAN+rVV10 force constants by finite differences in the DFT code, 10 runs (134 to 149 atoms): 139 to 626 s each on 16 vCPUs (AMD EPYC, Intel Xeon).", "r²SCAN+rVV10 force constants by finite differences in the DFT code, 2 runs (2 to 15 atoms): 25 to 636 s each on 8 vCPUs (AMD EPYC)."]}